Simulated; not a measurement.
{"property": "hyperfine couplings of a paramagnetic defect, as ESR and ENDOR would see them", "host": "wurtzite AlN", "formula": "AlN", "defect": "Be on a site of Al next to Mg on a site of Al", "symbol": "Be_Al–Mg_Al", "charge": 0, "spin_S": "1", "method": "Every coupling is calculated by DFT, and not measured, in the plane-wave PAW program VASP 6.6.1 (a patched build), with the tensors as in Szász, Hornos, Marsman and Gali (Phys. Rev. B 88, 075202). Each is under its method's name: the screened hybrid HSE06; DD-PBE0, an unscreened hybrid with a share of 1/ε∞ = 0.236 of exact exchange (with ε∞ from r²SCAN in our DFT code); the meta-GGA r²SCAN; or the GGA PBEsol. With less exact exchange a trapped carrier tends to spread further. The cell has 160 sites, on r²SCAN's lattice from our DFT code, with the Γ point alone, a cutoff of 405 eV and the PAW files Al_GW, Be_sv, Mg_pv and N. The starting structure and the spin came from an earlier search over sites, shapes and spins, in r²SCAN and HSE06 in our DFT code. HSE06 relaxed it at that spin, aiming at forces under 0.05 eV/Å. Each method was then made self-consistent at that one structure and spin, from HSE06's orbitals. To show the one k-point's error, which is probably smaller in the hybrids, PBEsol was also run on a 2×2×2 Monkhorst–Pack mesh. The contact term includes VASP's perturbative term for the core's polarisation at N, which VASP finds with a GGA's potential in every method. It leaves out the frozen core's polarisation at Al and Mg. No zero-field splitting is given, since this method can't give one for spins on heavier atoms or on separate anions. The calculation is scalar-relativistic, with no spin–orbit coupling, and so has no g shift and no orbital term. It has no vibrations either. Nuclear spins, moments and abundances are from EasySpin's table, after Stone (IAEA INDC(NDS)-0658 and 0650).", "lab_check": "For nuclei other than transition-metal guests' own, the method passed its check against 73 measured couplings of 45 centres: HSE06's median error in a coupling's size was 7%, with 65 within 30%. DD-PBE0's was 7%, r²SCAN's 10% and PBEsol's 19%. HSE06's median error in 16 measured quadrupole couplings' sizes was 8%, and 58 of 71 centres had the point group of their source's model. Signs weren't checked, and many of the measured values were read from abstracts or from others' tables. Another 8 measured centres have no finished calculation.", "known_error": "In tests in HSE06 on a few centres, the largest coupling of the atom with the most spin changed by up to 7% in a cell twice as large (5 centres, in SiC, AlN, Si₃N₄ and HfO₂), by up to 3% with a higher cutoff and finer grids (9 centres), and by under 1% when relaxed further (10). In the first two of those tests, weaker couplings changed by up to 11% and 6%. All of those were at the Γ point. For five more centres in smaller cells of InGaZnO₄, In₂O₃ and ZnO, three of them at a mean-value point, the higher cutoff and finer grids changed none by over 4%. In narrower gaps the spin reaches further, and the errors are larger: for Se⁺ in Si, in PBEsol, 512 sites on a mesh changed the nearest Si's coupling by about 20%, and a weaker one by over a factor of two. Each PAW file was tested on a few small radicals or free ions, against all-electron X2C in PySCF in the same functional, with the coupling's operator by our own code. Each isotope below has VASP's error in a for the worst test with s-like spin, and for the worst with pure p or d spin, whose a comes from polarisation alone, where there was such a test. Those errors are percentages of the all-electron HSE06 value, and a positive one lies on the side away from zero. With p or d spin, much of r²SCAN's and PBEsol's difference from HSE06 in a is this error in the core's treatment, so b and the atoms' spins compare the functionals more fairly. The field gradients weren't tested in that way. Quadrupole couplings of B, Zn, Ga, Ge and In may be somewhat off. Searching 61 defects again, with three times the random moves, found a lower state at 7 of their 183 stable charges (4%).", "definitions": "Couplings are for H = S·A·I, with the state's whole spin S, and include the sign of the isotope's magnetic moment. The isotropic part a is the contact term. The axial part b is half of the dipolar principal value of largest size, so an axial tensor has a + 2b along its axis and a − b across it. At g = 2, 28.0 MHz splits a line by 1 mT. Vzz is the electric field gradient's principal value of largest size, and η is |Vxx − Vyy|/|Vzz|. In the methods other than HSE06, b and Vzz are from the principal values whose axes lie nearest to HSE06's. An atom's spin is the net spin, in electrons, of all the space that is nearer to it than to any other atom, so a vacancy's is shared among its neighbours. The parts by angular momentum are those within its PAW sphere, which misses much of a diffuse orbital and can take in some of a neighbour's. Places are in Å from the defect's middle. They and the axes are in the Cartesian frame of the primitive cell below. A small v is a vacancy.", "notes": ["The quadrupole coupling of Al may be somewhat too small, through its PAW file.", "The quadrupole coupling of Be may be somewhat too large, through its PAW file.", "In r²SCAN the a of Be is a little rough. "], "structure_in_HSE06": {"in_words": "One Be lies 0.43 Å from a 4-fold site of Al, with 3 N at 1.68 to 1.70 Å. One Mg lies on a 4-fold site of Al, with 4 N at 1.99 to 2.21 Å. Those two atoms are 3.25 Å apart.", "atoms_as_element_x_y_z_spin": ["Be -0.82 1.39 -0.21 0.00", "Mg 0.82 -1.39 0.21 0.03", "N -2.22 0.48 -0.38 0.04", "N -0.74 3.07 -0.39 0.08", "N 0.73 0.72 -0.44 0.74", "N -0.83 -2.30 -0.43 0.03", "N 2.49 -2.30 -0.42 0.02", "N 0.83 -1.34 2.23 0.03", "N -0.72 1.34 2.37 0.77"]}, "spin_on_all_atoms_by_element": {"HSE06": {"Al": 0.01, "Be": 0.01, "Mg": 0.03, "N": 1.95}, "DD-PBE0": {"Al": 0.01, "Be": 0.01, "Mg": 0.03, "N": 1.95}, "r²SCAN": {"Al": 0.01, "Be": 0.0, "Mg": 0.03, "N": 1.96}, "PBEsol": {"Al": 0.05, "Be": 0.01, "Mg": 0.03, "N": 1.92}, "PBEsol on the mesh": {"Al": 0.05, "Be": 0.01, "Mg": 0.03, "N": 1.92}}, "isotopes": {"⁹Be": {"I": "3/2", "γ/2π_MHz/T": -5.983, "Q_barn": 0.0529, "natural_abundance_percent": 100.0, "tests_on_radicals": {"with s-like spin": {"all_electron_a_in_HSE06_MHz": -180, "VASP's_error_percent": {"HSE06": 0, "r²SCAN": -8, "PBEsol": 1}}, "VASP's_error_in_b_in_HSE06_percent": -4}}, "²⁵Mg": {"I": "5/2", "γ/2π_MHz/T": -2.608, "Q_barn": 0.199, "natural_abundance_percent": 10.0, "tests_on_radicals": {"with s-like spin": {"all_electron_a_in_HSE06_MHz": -177, "VASP's_error_percent": {"HSE06": 0, "r²SCAN": -6, "PBEsol": 0}}, "VASP's_error_in_b_in_HSE06_percent": 1}}, "¹⁴N": {"I": "1", "γ/2π_MHz/T": 3.078, "Q_barn": 0.02044, "natural_abundance_percent": 99.632, "tests_on_radicals": {"with s-like spin": {"all_electron_a_in_HSE06_MHz": 127, "VASP's_error_percent": {"HSE06": 2, "r²SCAN": 13, "PBEsol": 5}}, "with pure p spin": {"all_electron_a_in_HSE06_MHz": 26.2, "VASP's_error_percent": {"HSE06": 6, "r²SCAN": 67, "PBEsol": 22}}, "VASP's_error_in_b_in_HSE06_percent": 3}}, "²⁷Al": {"I": "5/2", "γ/2π_MHz/T": 11.103, "Q_barn": 0.1466, "natural_abundance_percent": 100.0, "tests_on_radicals": {"with s-like spin": {"all_electron_a_in_HSE06_MHz": 640, "VASP's_error_percent": {"HSE06": -1, "r²SCAN": -5, "PBEsol": 0}}, "with pure p spin": {"all_electron_a_in_HSE06_MHz": -118, "VASP's_error_percent": {"HSE06": 4, "r²SCAN": 11, "PBEsol": -4}}, "VASP's_error_in_b_in_HSE06_percent": 0}}}, "about_the_shells": "No symmetry was imposed on the runs. The approximate point group has those of the crystal's operations that keep the nearby atoms within 0.07 Å (0.2 Å in a flexible network, if its bonds match), and the main spins and their couplings within 15%, in HSE06 or on a mesh if one was run. Spins and tensors are averaged over it, since the supercell and its k-point often have less symmetry than the defect. Where they split like nuclei by more than that, the group found is too low. A shell is the nuclei of one element that lie about as far from the defect's middle and whose principal values match within about 5% of the largest, by symmetry or by chance. Its values are their mean, and its place, neighbours and axis are those of one of them. Only the defect's own atoms, those with the most spin and the most strongly coupled are given, and none that lies nearly as close to the defect's image in the next cell. The values are for one frozen structure, whose spin can be gathered on fewer atoms than ESR finds. A real centre that hops or tunnels between like distortions shows their average, and one on another of the host's sites may differ.", "approximate_point_group": "C1", "shells": [{"nucleus": "⁹Be", "count": 1, "role": "the defect's own", "place_Å": "-0.82 1.39 -0.21", "from_the_nearest_atom_with_the_most_spin_Å": 2.58, "neighbours": "3 N at 1.68 to 1.70 Å", "spin_on_each_atom": {"HSE06": 0.005, "DD-PBE0": 0.005, "r²SCAN": 0.0, "PBEsol": 0.009, "PBEsol on the mesh": 0.009}, "spin_in_its_sphere_in_HSE06": {"s": -0.005, "p": -0.006}, "isotropic_a_MHz": {"HSE06": 3.47, "DD-PBE0": 3.42, "r²SCAN": 3.97, "PBEsol": 1.6, "PBEsol on the mesh": 1.53}, "axial_b_MHz": {"HSE06": -0.43, "DD-PBE0": -0.43, "r²SCAN": -0.38, "PBEsol": -0.31, "PBEsol on the mesh": -0.31}, "principal_values_in_HSE06_MHz": [4.15, 3.66, 2.6], "axis_of_b_in_HSE06": "0.90 -0.33 -0.29", "quadrupole_coupling_eQVzz/h_MHz": {"HSE06": 2.03, "DD-PBE0": 2.03, "r²SCAN": 1.95, "PBEsol": 1.89, "PBEsol on the mesh": 1.9}, "η_in_HSE06": 0.32}, {"nucleus": "²⁵Mg", "count": 1, "role": "the defect's own", "place_Å": "0.82 -1.39 0.21", "from_the_nearest_atom_with_the_most_spin_Å": 3.8, "neighbours": "4 N at 1.99 to 2.21 Å", "spin_on_each_atom": {"HSE06": 0.034, "DD-PBE0": 0.034, "r²SCAN": 0.03, "PBEsol": 0.027, "PBEsol on the mesh": 0.028}, "spin_in_its_sphere_in_HSE06": {"s": -0.002, "p": 0.009, "d": 0.005}, "isotropic_a_MHz": {"HSE06": 2.17, "DD-PBE0": 2.21, "r²SCAN": 2.41, "PBEsol": 2.1, "PBEsol on the mesh": 2.17}, "axial_b_MHz": {"HSE06": -1.13, "DD-PBE0": -1.13, "r²SCAN": -1.08, "PBEsol": -0.88, "PBEsol on the mesh": -0.91}, "principal_values_in_HSE06_MHz": [3.34, 3.25, -0.1], "axis_of_b_in_HSE06": "-0.02 0.95 -0.32", "quadrupole_coupling_eQVzz/h_MHz": {"HSE06": 18.5, "DD-PBE0": 18.4, "r²SCAN": 17.4, "PBEsol": 14.7, "PBEsol on the mesh": 14.9}, "η_in_HSE06": 0.23}, {"nucleus": "¹⁴N", "count": 1, "role": "the one with the most spin in HSE06", "place_Å": "-0.72 1.34 2.37", "neighbours": "3 Al at 1.88 to 1.89 Å", "spin_on_each_atom": {"HSE06": 0.768, "DD-PBE0": 0.765, "r²SCAN": 0.73, "PBEsol": 0.606, "PBEsol on the mesh": 0.618}, "spin_in_its_sphere_in_HSE06": {"s": 0.017, "p": 0.49}, "isotropic_a_MHz": {"HSE06": 10.8, "DD-PBE0": 10.5, "r²SCAN": 21.2, "PBEsol": 7.5, "PBEsol on the mesh": 7.79}, "core's_part_of_a_in_HSE06_MHz": -17.5, "axial_b_MHz": {"HSE06": 17.7, "DD-PBE0": 17.7, "r²SCAN": 17.2, "PBEsol": 13.9, "PBEsol on the mesh": 14.2}, "principal_values_in_HSE06_MHz": [46.3, -6.97, -6.93], "axis_of_b_in_HSE06": "-0.02 0.01 1.00", "quadrupole_coupling_eQVzz/h_MHz": {"HSE06": 5.77, "DD-PBE0": 5.76, "r²SCAN": 5.47, "PBEsol": 4.52, "PBEsol on the mesh": 4.61}, "η_in_HSE06": 0.01}, {"nucleus": "¹⁴N", "count": 1, "place_Å": "0.73 0.72 -0.44", "from_the_nearest_atom_with_the_most_spin_Å": 3.22, "neighbours": "1 Be at 1.70 Å, 2 Al at 1.92 to 1.95 Å and 1 Mg at 2.21 Å", "spin_on_each_atom": {"HSE06": 0.738, "DD-PBE0": 0.735, "r²SCAN": 0.682, "PBEsol": 0.567, "PBEsol on the mesh": 0.568}, "spin_in_its_sphere_in_HSE06": {"s": 0.017, "p": 0.484}, "isotropic_a_MHz": {"HSE06": 9.98, "DD-PBE0": 9.69, "r²SCAN": 19.8, "PBEsol": 6.83, "PBEsol on the mesh": 6.81}, "core's_part_of_a_in_HSE06_MHz": -17.3, "axial_b_MHz": {"HSE06": 16.6, "DD-PBE0": 16.5, "r²SCAN": 15.4, "PBEsol": 11.7, "PBEsol on the mesh": 11.8}, "principal_values_in_HSE06_MHz": [43.1, -7.52, -5.66], "axis_of_b_in_HSE06": "0.12 0.96 -0.26", "quadrupole_coupling_eQVzz/h_MHz": {"HSE06": 5.47, "DD-PBE0": 5.45, "r²SCAN": 4.94, "PBEsol": 3.73, "PBEsol on the mesh": 3.75}, "η_in_HSE06": 0.06}, {"nucleus": "²⁷Al", "count": 1, "place_Å": "2.41 1.36 0.24", "from_the_nearest_atom_with_the_most_spin_Å": 3.79, "neighbours": "4 N at 1.87 to 1.92 Å", "spin_on_each_atom": {"HSE06": 0.001, "DD-PBE0": 0.001, "r²SCAN": -0.001, "PBEsol": 0.003, "PBEsol on the mesh": 0.002}, "spin_in_its_sphere_in_HSE06": {"s": -0.003, "p": -0.002, "d": 0.005}, "isotropic_a_MHz": {"HSE06": -13.4, "DD-PBE0": -13.3, "r²SCAN": -13.3, "PBEsol": -10.5, "PBEsol on the mesh": -9.9}, "axial_b_MHz": {"HSE06": 1.1, "DD-PBE0": 1.1, "r²SCAN": 0.89, "PBEsol": 0.78, "PBEsol on the mesh": 0.76}, "principal_values_in_HSE06_MHz": [-14.9, -14.1, -11.2], "axis_of_b_in_HSE06": "0.93 0.26 0.27", "quadrupole_coupling_eQVzz/h_MHz": {"HSE06": 5.49, "DD-PBE0": 5.48, "r²SCAN": 4.85, "PBEsol": 4.32, "PBEsol on the mesh": 4.26}, "η_in_HSE06": 0.43}, {"nucleus": "²⁷Al", "count": 1, "place_Å": "-0.73 3.19 2.72", "from_the_nearest_atom_with_the_most_spin_Å": 1.88, "neighbours": "4 N at 1.87 to 1.90 Å", "spin_on_each_atom": {"HSE06": -0.002, "DD-PBE0": -0.001, "r²SCAN": -0.003, "PBEsol": 0.001, "PBEsol on the mesh": 0.001}, "spin_in_its_sphere_in_HSE06": {"s": -0.003, "p": -0.005, "d": 0.004}, "isotropic_a_MHz": {"HSE06": -14.0, "DD-PBE0": -13.9, "r²SCAN": -13.9, "PBEsol": -11.0, "PBEsol on the mesh": -11.0}, "axial_b_MHz": {"HSE06": 0.55, "DD-PBE0": 0.55, "r²SCAN": 0.42, "PBEsol": 0.43, "PBEsol on the mesh": 0.46}, "principal_values_in_HSE06_MHz": [-14.6, -14.4, -12.9], "axis_of_b_in_HSE06": "-0.04 0.99 0.10", "quadrupole_coupling_eQVzz/h_MHz": {"HSE06": 4.73, "DD-PBE0": 4.73, "r²SCAN": 4.5, "PBEsol": 4.45, "PBEsol on the mesh": 4.46}, "η_in_HSE06": 0.28}, {"nucleus": "²⁷Al", "count": 1, "place_Å": "-2.33 0.41 2.71", "from_the_nearest_atom_with_the_most_spin_Å": 1.89, "neighbours": "4 N at 1.87 to 1.90 Å", "spin_on_each_atom": {"HSE06": -0.002, "DD-PBE0": -0.002, "r²SCAN": -0.003, "PBEsol": 0.001, "PBEsol on the mesh": 0.0}, "spin_in_its_sphere_in_HSE06": {"s": -0.003, "p": -0.005, "d": 0.004}, "isotropic_a_MHz": {"HSE06": -13.8, "DD-PBE0": -13.7, "r²SCAN": -13.7, "PBEsol": -10.7, "PBEsol on the mesh": -10.9}, "axial_b_MHz": {"HSE06": 0.55, "DD-PBE0": 0.55, "r²SCAN": 0.42, "PBEsol": 0.42, "PBEsol on the mesh": 0.44}, "principal_values_in_HSE06_MHz": [-14.5, -14.2, -12.7], "axis_of_b_in_HSE06": "0.88 0.46 -0.10", "quadrupole_coupling_eQVzz/h_MHz": {"HSE06": 5.15, "DD-PBE0": 5.15, "r²SCAN": 4.92, "PBEsol": 4.87, "PBEsol on the mesh": 4.86}, "η_in_HSE06": 0.28}, {"nucleus": "²⁷Al", "count": 1, "place_Å": "0.88 0.41 2.75", "from_the_nearest_atom_with_the_most_spin_Å": 1.89, "neighbours": "4 N at 1.83 to 1.89 Å", "spin_on_each_atom": {"HSE06": -0.002, "DD-PBE0": -0.002, "r²SCAN": -0.004, "PBEsol": 0.0, "PBEsol on the mesh": 0.0}, "spin_in_its_sphere_in_HSE06": {"s": -0.003, "p": -0.005, "d": 0.004}, "isotropic_a_MHz": {"HSE06": -13.3, "DD-PBE0": -13.3, "r²SCAN": -13.4, "PBEsol": -10.6, "PBEsol on the mesh": -10.8}, "axial_b_MHz": {"HSE06": 0.39, "DD-PBE0": 0.39, "r²SCAN": 0.26, "PBEsol": 0.24, "PBEsol on the mesh": 0.26}, "principal_values_in_HSE06_MHz": [-13.8, -13.6, -12.6], "axis_of_b_in_HSE06": "0.88 -0.46 0.13", "quadrupole_coupling_eQVzz/h_MHz": {"HSE06": 5.21, "DD-PBE0": 5.21, "r²SCAN": 4.91, "PBEsol": 4.75, "PBEsol on the mesh": 4.77}, "η_in_HSE06": 0.91}], "agreement_between_methods": {"about": "Each is against HSE06. The overlap is 1 − Σ|s − s′|/Σ(|s| + |s′|) over all atoms, and is 1 where their spins are the same. The counts and the mean are over the shells above that have a principal value of 5 MHz or more in HSE06, and the mean is of the changes' sizes, in the principal value whose axis lies nearest to that of HSE06's largest. DD-PBE0 has nearly HSE06's share of exact exchange in this host, so their agreement is little test.", "DD-PBE0": {"overlap_of_the_atoms'_spins": 1.0, "shells_with_the_same_sign_of_a": "6 of 6", "same_strongest_shell": true, "mean_change_in_the_largest_principal_value_percent": 1}, "r²SCAN": {"overlap_of_the_atoms'_spins": 0.95, "shells_with_the_same_sign_of_a": "6 of 6", "same_strongest_shell": true, "mean_change_in_the_largest_principal_value_percent": 7}, "PBEsol": {"overlap_of_the_atoms'_spins": 0.83, "shells_with_the_same_sign_of_a": "6 of 6", "same_strongest_shell": true, "mean_change_in_the_largest_principal_value_percent": 24}}, "host_crystal": {"space_group": "P6_3mc", "primitive_cell_Å": ["3.1071 0.0000 0.0000", "-1.5536 2.6908 0.0000", "0.0000 0.0000 4.9789"], "supercell_matrix": [[-4, 0, 0], [1, -2, 2], [2, 5, 0]], "nearest_image_Å": 12.4}, "run_times": ["a rough start in PBEsol or PBEsol+U, an HSE06 relaxation, and the couplings in HSE06 and then in the three other methods, and in PBEsol on a mesh, in VASP (160 atoms): 6,775 s on 16 vCPUs (AMD EPYC)."]}